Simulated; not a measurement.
{"formula": "Sr3Ca4Sn3N2", "space_group": "Cmmm", "property": "relaxed structure and formation energy", "method": {"name": "r²SCAN", "program": "dft", "known_error": "On alloys and other crystals with few anions or none in our tests, it missed measured formation enthalpies by 0.05 eV per atom and volumes by 1.5% on average. Its competing phases and elements may have used any of our builds. Put on one zero, their energies agreed within 0.13 meV per atom in nine of ten, but about one magnetic run in fifty ended in another state."}, "notes": ["A learned potential took the relaxation's first steps, and DFT finished it. No distortion of lower symmetry was looked for, except any that an order of spins or orbitals brings, so the crystal may be unstable against one.", "The values with spin–orbit coupling rest on a further run, with no atom moved. All the others leave it out.", "The hull is built from a list of measured and predicted phases of these elements, in the same method. Most of those were relaxed by a learned potential and then loosely by DFT, which in a few left the potential's cell as it was.", "The states at the Fermi level are averaged over about 0.1 eV.", "A label such as Sr1 counts that element's sites, in the structure's order.", "The formation energy is relative to fcc Sr (ferromagnetic in r²SCAN, unlike the real metal; the moments lower that metal by about 8 meV per Sr atom), fcc Ca, grey Sn and N₂ molecules.", "Our list of phases has no other structure of this formula, so none was compared."], "structure": {"cell": {"a": 5.15, "b": 24.803, "c": 4.95}, "sites": [["Sr", "2a", 0, 0, 0], ["Sr", "4i", 0, 0.3984, 0], ["Ca", "4i", 0, 0.2, 0], ["Ca", "4j", 0, 0.0989, 0.5], ["Sn", "2c", 0.5, 0, 0.5], ["Sn", "4j", 0, 0.2882, 0.5], ["N", "4i", 0, 0.1087, 0]], "relaxed_in": "r²SCAN", "before_relaxation": {"source": "a calculated one from the Open Quantum Materials Database", "space_group": "Cmmm", "cell": {"a": 5.167, "b": 24.775, "c": 4.961}, "sites": [["Sr", "2a", 0, 0, 0], ["Sr", "4i", 0, 0.3981, 0], ["Ca", "4i", 0, 0.2006, 0], ["Ca", "4j", 0, 0.0994, 0.5], ["Sn", "2c", 0.5, 0, 0.5], ["Sn", "4j", 0, 0.2889, 0.5], ["N", "4i", 0, 0.1088, 0]]}}, "values": {"formation_energy_eV_per_atom": -0.865, "energy_above_hull_meV_per_atom": 27, "cohesive_energy_eV_per_atom": 3.62, "band_gap_eV": 0.0, "states_at_fermi_level_per_eV_per_atom": 0.16, "unenhanced_sommerfeld_coefficient_mJ_per_K2_per_mol_of_atoms": 0.39, "density_g_per_cm3": 4.24, "volume_Å3_per_atom": 26.35, "magnetic_order": "none", "formation_energy_with_spin_orbit_eV_per_atom": -0.866, "band_gap_with_spin_orbit_eV": 0.0, "states_at_fermi_level_with_spin_orbit_per_eV_per_atom": 0.16, "dimensions_of_bonding": 3, "is_polar": false, "nearest_neighbours_Å": {"Ca–N": 2.26, "Sr–N": 2.58, "Sn–Sn": 3.2, "Sr–Sn": 3.53}, "neighbours": {"Sr1": "2 N at 2.70 Å (180° apart), 4 Ca at 3.48 Å and 4 Sn at 3.57 Å", "Sr2": "2 N at 2.58 Å (172° apart), 4 Sn (2 at 3.53 and 2 at 3.69 Å), 6 Ca (2 at 3.55 and 4 at 3.57 Å) and 2 Sr at 3.60 Å", "Ca1": "1 N at 2.26 Å, 6 Sn (2 at 3.30 and 4 at 3.58 Å), 4 Ca (2 at 3.52 and 2 at 3.57 Å) and 2 Sr at 3.55 Å", "Ca2": "2 N at 2.49 Å (169° apart), 6 Sr (2 at 3.48 and 4 at 3.57 Å), 2 Ca at 3.52 Å and 4 Sn (2 at 3.56 and 2 at 3.80 Å)", "Sn1": "8 Sr (4 at 3.53 and 4 at 3.57 Å) and 4 Ca at 3.56 Å [cuboctahedron]", "Sn2": "2 Sn at 3.20 Å, 8 Ca (2 at 3.30, 4 at 3.58 and 2 at 3.80 Å) and 2 Sr at 3.69 Å", "N": "3 Ca (1 at 2.26 and 2 at 2.49 Å) and 3 Sr (2 at 2.58 and 1 at 2.70 Å) [NCa₃Sr₃ octahedron, angles 84 to 96°]"}, "lowest_mixture_of_other_formulas": [{"formula": "Ca7Sn3N2", "space_group": "Cmmm", "share_of_atoms": 0.571, "formation_energy_eV_per_atom": -0.953, "structure_is_from": "Alexandria"}, {"formula": "Sr7Sn3N2", "space_group": "Pmna", "share_of_atoms": 0.429, "formation_energy_eV_per_atom": -0.811, "structure_is_from": "OQMD"}], "energy_above_that_mixture_meV_per_atom": 27}, "notes_on_the_results": {"notes": ["No moments survive from a start with parallel spins.", "Its electrons could fill whole bands, but these overlap the next by at least 0.82 eV."]}, "run_times": {"relaxation_and_ground_state": ["The learned potential PET-MAD, first guess at the structure, which DFT may not use (12 atoms): 10 s on 4 vCPUs (AMD EPYC).", "r²SCAN single point, 3 runs (12 atoms): from 10 s (100 k-points, light settings) to 17 s (100 k-points, spin-polarised, light settings) on 4 vCPUs (Intel Xeon), summing to 42 s.", "r²SCAN single point (12 atoms, 288 k-points): 7 s on 16 vCPUs (Intel Xeon).", "r²SCAN relaxation (12 atoms, 128 k-points, 5 steps): 12 s on 16 vCPUs (Intel Xeon).", "r²SCAN single point with band energies, 2 runs (12 atoms, 144 k-points): 9 s (bands at 124 k-points) and 21 s (bands at 431 k-points) on 16 vCPUs.", "r²SCAN single point with band energies, 2 runs (12 atoms, 144 k-points): 18 s (bands at 7 k-points) and 19 s (bands at 14 k-points) on 4 vCPUs (Intel Xeon).", "r²SCAN single point with density of states (12 atoms, 60 k-points, 480-point k-mesh for the density of states): 9 s on 16 vCPUs (Intel Xeon).", "r²SCAN+SOC single point with density of states (12 atoms, 60 k-points, 480-point k-mesh for the density of states): 18 s on 16 vCPUs (AMD EPYC).", "Together these used 26 vCPU-minutes."]}}